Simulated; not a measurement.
{"formula": "CuCoIrO6", "space_group": "P-1", "property": "magnetic ground state among collinear orders", "method": {"name": "r²SCAN+U (U = 3 eV on Cu and 2.3 eV on Co)", "program": "dft", "known_error": "It can choose the wrong order, or give one to a crystal that really has none, and on three antiferromagnets of divalent Cu in our tests, r²SCAN with a U made the strongest coupling 1.3 to 1.9 times the measured one. Its competing phases and elements may have used any of our builds. Put on one zero, their energies agreed within 0.13 meV per atom in nine of ten, but about one magnetic run in fifty ended in another state."}, "notes": ["The moments are spins alone, and a site's is that within a sphere whose radius is about 0.4 of its atom's shortest bond. That holds only a third to three quarters of a 4d or 5d ion's spin.", "A label such as Cu1 counts that element's sites, in the structure's order.", "The values with spin–orbit coupling rest on a further run, with no atom moved and the spins started along c. All the others leave it out.", "The magnetic orders were compared without spin–orbit coupling, which is strong on Ir, and can change which is lowest.", "With a U, an order of the d orbitals can distort a crystal far more than it really does."], "caution": "Some of these results are doubtful; see the notes after them.", "values": {"magnetic_order": "antiferromagnetic", "kind_of_order_is_decided_in_this_method": true, "net_moment_μB_per_formula_unit": 0.0, "site_moments_μB": {"Cu1": [0.67, -0.67], "Cu2": [0.68, -0.68], "Co": [0.12, -0.12, 0.07, -0.07], "Ir": [0.56, -0.56], "O3": [0.04, -0.04], "O1": [0.04, -0.04, 0.0], "O6": [0.25, -0.25], "O5": [0.24, -0.24, 0.22, -0.22], "O2": [0.16, -0.16, 0.05, -0.05], "O4": [0.1, -0.1, 0.03, -0.03]}, "with_spin_orbit": {"sizes_of_spin_moments_μB": {"Cu": 0.67, "Ir": 0.48, "O": {"from": 0.01, "to": 0.24}}}, "without_it_on_the_same_k_points": {"sizes_of_spin_moments_μB": {"Cu": 0.67, "Ir": 0.56, "O": {"from": 0.01, "to": 0.25}}}, "list_of_orders": [{"order": "Cu opposed to Ir (spins opposed in all of the Cu–Ir pairs at 3.47 Å and none of the Cu–Cu pairs at 4.34 Å)", "energy_meV_per_magnetic_atom": 0}, {"order": "spins opposed in half of the Cu–Ir pairs at 3.47 Å and all of the Cu–Cu pairs at 4.34 Å", "energy_meV_per_magnetic_atom": 19.4}, {"order": "spins opposed in half of the Cu–Ir pairs at 3.47 Å and none of the Cu–Cu pairs at 4.34 Å", "energy_meV_per_magnetic_atom": 26}, {"order": "spins opposed in all of the Co–Ir pairs at 2.80 Å, none at 2.86 Å, none of the Cu–Ir pairs at 3.47 Å, half of the Co–Cu pairs at 3.49 Å and none of the Cu–Cu pairs at 4.34 Å (1.0 μB on Co and 0.9 μB on Ir)", "energy_meV_per_magnetic_atom": 75}]}, "structure": {"cell": {"a": 4.853, "b": 4.877, "c": 8.659, "alpha": 92.13, "beta": 92.17, "gamma": 117.65}, "sites": [["Cu", "1a", 0, 0, 0], ["Cu", "1b", 0, 0, 0.5], ["Co", "2i", 0.3289, 0.6783, 0.2501], ["Ir", "2i", 0.3356, 0.6613, 0.7504], ["O", "2i", 0.0083, 0.6488, 0.8672], ["O", "2i", 0.011, 0.6671, 0.3717], ["O", "2i", 0.3368, 0.9924, 0.1282], ["O", "2i", 0.349, 0.9892, 0.6321], ["O", "2i", 0.3703, 0.383, 0.367], ["O", "2i", 0.3784, 0.3657, 0.8679]], "relaxed_in": "r²SCAN+U (U = 3 eV on Cu and 2.3 eV on Co)", "starting_structure": "a calculated one from the Alexandria database"}, "ground_state": {"method": "r²SCAN+U", "program": "dft", "energy_above_hull_meV_per_atom": 120}, "notes_on_the_results": {"notes": ["By their coarse meshes of k-points, the list's energies can be several meV off.", "The crystal's structure is within 0.1 Å of space group C2/c.", "The crystal's relaxation began in space group P-31c with 18 atoms in the primitive cell, and didn't keep that symmetry.", "Spins are opposed in all of the Cu1–Ir pairs at 3.47 Å and in half of the Cu2–Ir pairs at 3.48 Å.", "This is the lowest state found from 28 collinear starts. The list's distances and energies, per Cu or Ir atom, are from rougher runs with fewer k-points, on the structure relaxed from parallel spins. The order that ends lowest has 3/4 of Cu–Ir at 3.47 Å and half of Cu–Cu at 4.34 Å opposed. With the two compared states relaxed and with the full k-points, this state lies 257 meV per Cu or Ir atom below the state whose large Co spins are parallel. The order that is lowest in the list ends 4.2 meV per Cu or Ir atom above this one. The list leaves out further states, from +35 up.", "The electrons with a U may settle in several states, and this is the lowest that a search found in this cell. The orbitals with a U have less symmetry than the starting structure, and the atoms were free to follow.", "The crystal comes out as a metal with its U, which suits insulators: a U favours moments, and an order of charges or orbitals that would open a gap can be missed."]}}